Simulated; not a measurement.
{"formula": "Sr3Pd8In", "space_group": "R3m", "property": "electric field gradients and quadrupole couplings", "method": {"name": "r²SCAN", "program": "our DFT code", "known_error": "In our tests on 74 crystals, 83 quadrupole couplings of various elements lay typically 10% from the measured ones, and within 25% four times in five, though small ones can be far off."}, "notes": ["The gradients are for atoms at rest. Vzz is the tensor's principal value of largest size. A coupling is the size of eQVzz/h, for the isotope's tabulated quadrupole moment Q (Stone, IAEA, INDC(NDS)-0833, 2021). A site's number counts its element's sites in the structure's order.", "Spin–orbit coupling is left out, which can move the gradients at and beside In. In our tests it moved some heavy elements' by next to nothing, and Bi's in Bi₂Se₃ by over half."], "caution": "Some of these results are doubtful; see the notes after them.", "structure": {"cell": {"a": 5.489, "c": 26.941}, "sites": [["Sr", "3a", 0, 0, 0], ["Sr", "3a", 0, 0, 0.1272], ["Sr", "3a", 0, 0, 0.5071], ["Pd", "3a", 0, 0, 0.3149], ["Pd", "3a", 0, 0, 0.8155], ["Pd", "9b", 0.1664, 0.8336, 0.9003], ["Pd", "9b", 0.1682, 0.8318, 0.3971], ["In", "3a", 0, 0, 0.6298]], "relaxed_in": "r²SCAN", "starting_structure": "a calculated one from the Alexandria database"}, "values": {"sites": {"Sr1": {"Vzz_1e21_V_per_m2": 2.53, "asymmetry": 0.0, "isotope": "87Sr", "quadrupole_coupling_size_MHz": 18.7, "highest_NQR_line_MHz": 3.11}, "Sr2": {"Vzz_1e21_V_per_m2": 0.22, "asymmetry": 0.0, "isotope": "87Sr", "quadrupole_coupling_size_MHz": 1.64, "highest_NQR_line_MHz": 0.273}, "Sr3": {"Vzz_1e21_V_per_m2": -1.91, "asymmetry": 0.0, "isotope": "87Sr", "quadrupole_coupling_size_MHz": 14.1, "highest_NQR_line_MHz": 2.35}, "Pd1": {"Vzz_1e21_V_per_m2": -7.55, "asymmetry": 0.0, "isotope": "105Pd", "quadrupole_coupling_size_MHz": 120, "highest_NQR_line_MHz": 36.1}, "Pd2": {"Vzz_1e21_V_per_m2": -12.9, "asymmetry": 0.0, "isotope": "105Pd", "quadrupole_coupling_size_MHz": 205, "highest_NQR_line_MHz": 61.6}, "Pd3": {"Vzz_1e21_V_per_m2": -9.89, "asymmetry": 0.34, "isotope": "105Pd", "quadrupole_coupling_size_MHz": 158, "highest_NQR_line_MHz": 46.3}, "Pd4": {"Vzz_1e21_V_per_m2": -10.2, "asymmetry": 0.42, "isotope": "105Pd", "quadrupole_coupling_size_MHz": 162, "highest_NQR_line_MHz": 47.1}, "In": {"Vzz_1e21_V_per_m2": -0.63, "asymmetry": 0.0, "Vzz_axis": "along c (towards a neighbouring Sr)", "isotope": "115In", "quadrupole_coupling_size_MHz": 11.8, "highest_NQR_line_MHz": 1.97}}}, "ground_state": {"method": "r²SCAN", "program": "our DFT code", "energy_above_hull_meV_per_atom": 43, "magnetic_order": "none"}, "notes_on_the_results": {"notes": ["At In, a coarser mesh of k-points changes the gradient by 6%.", "By Löwdin's projections, In's p orbital along the axis of Vzz holds 0.57 electrons, and the two across it 0.57 each on average. These counts move charge from anions to cations, so they compare only between sites with like neighbours, and to about 0.03 electron. In our tests an imbalance of under 0.2 electron followed the gradient poorly.", "The gradient at Pd1, Pd2, Pd3 and Pd4 is what is left of large parts that cancel. In our repeats of gradients over 0.3 × 10²¹ V/m² that passed our other checks, our DFT code's and VASP's sizes differed by over a quarter at 3 of 36 sites of Pd and 12 of 55 of Pt.", "At Sr1, Sr2, Sr3, Pd1, Pd2, Pd3 and Pd4, a coarser mesh of k-points may change the gradient by up to a quarter, or by 0.04 × 10²¹ V/m² where it is small."]}, "run_times": {"this_property": ["Our DFT code, r²SCAN single point with electric field gradients (12 atoms, 864 k-points): 20 s on 16 vCPUs (AMD EPYC).", "Our DFT code, r²SCAN single point with electric field gradients (12 atoms, 500 k-points): 52 s on 4 vCPUs (AMD EPYC).", "Our DFT code, r²SCAN single point (12 atoms, 500 k-points): 88 s on 4 vCPUs (AMD EPYC).", "Together these used 15 vCPU-minutes."]}}